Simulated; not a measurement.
{"formula": "Ba(OH)Br", "space_group": "Pnma", "property": "self-trapping of a carrier as a small polaron", "of": {"carrier": "electron"}, "method": {"name": "r²SCAN supercell at one k-point, searched from several distortions in PBEsol, with the carrier's self-interaction avoided by taking its energy from an orbital of the distorted, neutral cell and its forces from a run with a twentieth of it, and corrected for the cell's size", "program": "VASP 6.6.1, with our DFT code for the permittivities, and pydefect 0.10.1 for the correction", "known_error": "In 34 cases in oxides and halides, of which only three were free holes, it agreed with measurement on whether a carrier traps itself."}, "notes": ["A starting distortion around a single atom was calculated for Ba, and for no other element.", "The remaining notes are on the crystal's structure and ground state.", "The gap in r²SCAN is typically 20 to 30% too narrow, by our tests."], "values": {"trapping_energy_eV": 0.0}, "structure": {"cell": {"a": 7.606, "b": 4.391, "c": 10.523}, "sites": [["Ba", "4c", 0.1966, 0.25, 0.0919], ["O", "4c", 0.3612, 0.25, 0.4624], ["H", "4c", 0.2645, 0.25, 0.4032], ["Br", "4c", 0.4654, 0.25, 0.8227]], "relaxed_in": "r²SCAN", "starting_structure": "a calculated one from the Materials Project"}, "ground_state": {"method": "r²SCAN", "program": "our DFT code", "energy_above_hull_meV_per_atom": 0, "magnetic_order": "none"}, "notes_on_the_results": {"notes": ["The supercell has 64 atoms, and its images lie 11.6 Å apart. In that cell, at one mean-value k-point, away from Γ, VASP relaxed two starting distortions with PBEsol, in which none bound the electron, and then the likeliest of them with r²SCAN. In r²SCAN, at that k-point, the undistorted cell's lowest empty orbital is 38% on Ba, 35% on Br and 22% on O, counting only what lies within spheres about the atoms, which would miss much of it if it is s-like. The electron's level is the energy of the lowest empty orbital of the distorted, neutral cell.", "A localised electron is only metastable, and costs 0.07 eV more than a free one at the conduction-band bottom. So the trapping energy is given as 0, though that cost is within this method's error. Its level lies 3.24 eV below that edge, and the distortion costs 3.31 eV.", "47% of its orbital is on one O, with 26% on one H and 12% on one Ba nearby. The O's bond to H, of 0.97 Å, lengthens by 0.45 Å, and its 3 bonds to Ba, of 2.64 Å, shorten by between 0.10 and 0.17 Å. The O moves 0.39 Å relative to those neighbours.", "These energies already include pydefect's correction for the cell's small size, mostly for the ions' polarisation beyond it. It lowers the electron's energy by 0.37 eV and deepens its level by 0.75 eV, but those parts depend on the supercell, and only the totals belong to the crystal. The correction uses a high-frequency permittivity of 3.0 to 3.2 by axis, and a static permittivity of 7.3 to 12.3 by axis."]}, "run_times": {"this_property": ["Our DFT code, r²SCAN single point (16 atoms, 36 k-points): 8 s on 4 vCPUs (AMD EPYC).", "Our DFT code, r²SCAN DFPT Γ-point phonons, permittivity and Born charges with their ground state (16 atoms, 36 k-points, further k-points of its own for the field's response): 35 s on 16 vCPUs (AMD EPYC).", "pydefect, finite-size charge corrections: 3 s on 4 vCPUs (Intel Xeon)."]}}